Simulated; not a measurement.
{"formula": "Pb7Bi4Se13", "space_group": "C2/m", "property": "relaxed structure and ground state", "method": {"name": "vdW-DF-cx", "program": "VASP 6.6.1", "in_general": "The crystal is relaxed with density functional theory in VASP, a plane-wave PAW code, using vdW-DF-cx, a nonlocal van der Waals functional, with spin. DFT starts from a learned potential's guess (PET-MAD or PET-OMat) where that lies near the starting structure, and from the starting structure too where the guess goes far. A few collinear magnetic orders are tried wherever a moment survives, and the relaxation keeps the starting symmetry unless such an order lowers it. All this is at 0 K, for perfectly ordered crystals, without zero-point energy, spin–orbit coupling or a Hubbard U. VASP gives the energies, forces and stresses, and our own optimiser moves the atoms and the cell, with the stress corrected for the finite cutoff.", "caveats": ["Spin–orbit coupling, which is left out, may narrow or close this gap. In our tests on 266 insulators with bismuth, pooled over methods from PBE and r²SCAN to hybrids and G₀W₀, it took 0.45 eV off the gap in the median, and up to 1.7.", "The real crystal has Pb and Bi partly mixed. This is an ordered model of it."]}, "structure": {"cell": {"a": 14.049, "b": 4.217, "c": 23.506, "beta": 96.8}, "sites": [["Pb", "2a", 0, 0, 0], ["Pb", "4i", 0.1484, 0, 0.5406], ["Pb", "4i", 0.2627, 0, 0.2839], ["Pb", "4i", 0.4791, 0, 0.1635], ["Bi", "4i", 0.2581, 0, 0.9139], ["Bi", "4i", 0.4421, 0, 0.6233], ["Se", "2d", 0, 0.5, 0.5], ["Se", "4i", 0.0804, 0, 0.653], ["Se", "4i", 0.1195, 0, 0.119], ["Se", "4i", 0.1523, 0, 0.8052], ["Se", "4i", 0.2068, 0, 0.4091], ["Se", "4i", 0.3661, 0, 0.0395], ["Se", "4i", 0.3832, 0, 0.7323]], "relaxed_in": "vdW-DF-cx", "starting_structure": "a calculated one from the Materials Project", "before_relaxation": {"space_group": "C2/m", "cell": {"a": 14.303, "b": 4.3, "c": 23.938, "beta": 97.31}, "sites": [["Pb", "2a", 0, 0, 0], ["Pb", "4i", 0.1465, 0, 0.542], ["Pb", "4i", 0.2673, 0, 0.2819], ["Pb", "4i", 0.4892, 0, 0.1632], ["Bi", "4i", 0.2515, 0, 0.9133], ["Bi", "4i", 0.4385, 0, 0.6227], ["Se", "2d", 0, 0.5, 0.5], ["Se", "4i", 0.0767, 0, 0.6525], ["Se", "4i", 0.1264, 0, 0.1182], ["Se", "4i", 0.1423, 0, 0.8068], ["Se", "4i", 0.2078, 0, 0.4104], ["Se", "4i", 0.3684, 0, 0.0399], ["Se", "4i", 0.3769, 0, 0.7303]]}}, "values": {"volume_Å3_per_atom": 28.81, "density_g_per_cm3": 7.96, "formation_energy_eV_per_atom": -0.464, "band_gap_eV": 0.47, "least_direct_gap_eV": 0.47, "magnetic_order": "none"}, "notes_on_the_results": {"notes": ["Relaxed Pb₇Bi₄Se₁₃: space group C2/m, 24 atoms in the primitive cell, 28.81 Å³ per atom, 7.96 g/cm³", "Neighbours: Pb1, Pb2 and Pb4 have 6 Se at 2.91 to 3.29 Å [PbSe₆ octahedron, uneven bonds, angles 84 to 99°]. Pb3 has 7 Se at 2.93 to 3.29 Å. Bi1 and Bi2 have 6 Se at 2.79 to 3.16 Å [BiSe₆ octahedron, uneven bonds, angles 84 to 94°]. Se1 has 4 Pb at 3.04 Å and 2 Bi at 3.10 Å. Se2 has 2 Bi at 2.90 Å and 3 Pb (1 at 2.91 and 2 at 3.28 Å). Se3 has 2 Bi at 2.88 Å and 3 Pb (1 at 3.09 and 2 at 3.15 Å). Se4 has 1 Bi at 2.80 Å and 4 Pb (2 at 2.95 and 2 at 3.29 Å). Se5 has 2 Bi at 3.00 Å and 4 Pb (2 at 3.07, 1 at 3.14 and 1 at 3.29 Å). Se6 has 3 Bi (2 at 3.02 and 1 at 3.16 Å) and 3 Pb (2 at 3.04 and 1 at 3.15 Å). Se7 has 1 Bi at 2.79 Å and 3 Pb (2 at 2.93 and 1 at 2.94 Å).", "DFT ends in this structure both from the starting structure and from a learned potential's guess.", "Formation energy: −0.464 eV per atom, from fcc Pb (space group Fm-3m), rhombohedral Bi (space group R-3m) and trigonal Se (space group P3_121).", "Magnetism: no moments survive from a start with parallel spins.", "Band gap (vdW-DF-cx): 0.47 eV, direct, at the zone-boundary point k = (1, 0, −0.5). Spin–orbit coupling, which is left out, may narrow or close this gap. In our tests on 266 insulators with bismuth, pooled over methods from PBE and r²SCAN to hybrids and G₀W₀, it took 0.45 eV off the gap in the median, and up to 1.7. Here k is in the reciprocal axes of the conventional cell."]}, "run_times": {"this_calculation": ["The learned potential PET-MAD, first guess at the structure, which DFT may not use (24 atoms): 15 s on 4 vCPUs (AMD EPYC).", "VASP, vdW-DF-cx single point, 3 runs (24 atoms): from 2.1 min (12 k-points, spin-polarised, light settings) to 4.9 min (40 k-points) on 32 vCPUs, summing to 11 min.", "The learned potential PET-OMat, finite-difference Hessian to precondition DFT's relaxation, 2 runs (24 atoms): 13 to 15 s each on 4 vCPUs (AMD EPYC).", "VASP, vdW-DF-cx relaxation, 2 runs (24 atoms): 8.2 min (12 k-points, 5 steps) and 20 min (20 k-points, 6 steps) on 32 vCPUs (AMD EPYC).", "VASP, vdW-DF-cx single point with band energies (24 atoms, 40 k-points, bands at 142 k-points): 24 min on 32 vCPUs (AMD EPYC).", "Together these used 33 vCPU-hours."]}}